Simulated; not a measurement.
{"formula": "CaCo2B2", "space_group": "Fddd", "property": "optical response and colour of a metal", "method": {"name": "r²SCAN", "program": "dft", "known_error": "In our tests on 21 metals, its reflectance near 633 nm missed the measured one by 4 percentage points in the median, but by 19 to 28 in copper, TiN and AuAl₂, and in an earlier test by 38 in VN."}, "notes": ["The spectrum is that of independent particles, without local fields or spin–orbit coupling. The free electrons' damping isn't calculated, but taken as 0.1 eV. The transitions between bands are smeared by 0.1 eV, and their lifetimes, which would smooth peaks and dips, are left out.", "A reflectance is a flat surface's at normal incidence, and the colour is that of its mirror reflection in daylight. They and ε are means over polarisations. The film is free-standing and has that mean ε, and the sunlight is AM1.5G. The sphere is far smaller than the wavelength, and a value for a range is a mean over photon energy.", "The lowest plasmon is taken as the first energy at which ε₁ rises through zero with an ε₂ under 2, or under 5 if that zero is sharp. The strongest peak of energy loss can lie far higher. Over 8 eV ε₁ often grazes zero, so the plasmon can be many eV wide, and another zero could have counted. Its energy hasn't been tested against measurement.", "The remaining notes are on the crystal's structure and ground state.", "r²SCAN puts the magnetic metals Cr, Fe and Co too low in energy beside many of their compounds, so one that has been made can seem unstable, most of all where that element is among its competing phases."], "caution": "The crystal's structure or ground state is in some doubt; see the notes after the results.", "values": {"unscreened_plasma_energy_of_free_electrons_eV": 2.08, "least_unscreened_plasma_energy_over_polarisations_eV": 1.64, "polarisation_of_plasmon_and_onset": "along b", "lowest_plasmon_eV": 13.07, "interband_onset_eV": null, "reflectance_percent": {"450 nm": 42, "550 nm": 53, "633 nm": 55, "650 nm": 55}, "permittivity_at_633_nm": {"ε1": -0.87, "ε2": 20}, "interband_ε2": {"0.5 eV": 41, "0.75 eV": 28, "1 eV": 38, "1.25 eV": 27, "1.5 eV": 27, "2 eV": 20, "3 eV": 10, "5 eV": 6.0}, "plasmonic_quality_−ε1/ε2_at_633_nm": 0.04, "colour_CIELAB": {"L*": 77, "a*": -1, "b*": 10, "C*": 10}, "sunlight_absorbed_by_an_opaque_piece_percent": 47, "daylight_through_a_10_nm_film_percent": 28, "width_of_hyperbolic_range_eV": 0.0, "absorption_of_a_small_sphere_in_water_um2_per_um3": {"400 to 700 nm": 19, "700 to 1350 nm": 4.8}, "mean_interband_ε2_from_800_to_2500_nm": 31}, "structure": {"origin_choice": 2, "cell": {"a": 5.57, "b": 8.647, "c": 9.905}, "sites": [["Ca", "8a", 0.125, 0.125, 0.125], ["Co", "16g", 0.125, 0.125, 0.4978], ["B", "16f", 0.125, 0.4495, 0.125]], "relaxed_in": "r²SCAN", "starting_structure": "a calculated one from the Alexandria database"}, "ground_state": {"method": "r²SCAN", "program": "dft", "energy_above_hull_meV_per_atom": 33, "magnetic_order": "none"}, "notes_on_the_results": {"notes": ["The free electrons' plasma energy is 2.08 eV (2.1 along a, 2.4 along b and 1.6 along c). The plasmon is given for light polarised along b, where the crystal conducts best. That polarisation's ε₁ first rises through zero at 0.31 eV, but with an ε₂ of 52 that is too damped to count as a plasmon. The lowest zero that is sharp, or has little loss, is the plasmon at 13.07 eV.", "Up to 8 eV, the mean ε₂ of the transitions between bands has local peaks of 42 at 0.5 eV and 39 at 1.0 eV. For light polarised along b, the ε₂ of the transitions between bands is already over 1 at 0.3 eV, the lowest energy that is looked at, so no onset is given. A clear window, in which it stays under 1 just above the plasmon, is looked for only where the plasmon lies under 5 eV.", "At 633 nm, by axis, ε is −2.3 + 18i along a, −3.2 + 15i along b and 2.9 + 28i along c. Depending on the polarisation, it reflects 54% along a, 54% along b and 57% along c, a contrast of 4 points by the unrounded values.", "The absorption of a small sphere of it in water has no strong, clear peak between 0.5 and 5 eV, but rises to 59 μm² per μm³ by 5 eV. The sphere's plasmon needs ε₁ near −3.5 and a small ε₂.", "From 5.45 eV to 7.51 eV, ε₁ is negative for one polarisation and positive for another, and that is the widest of several such stretches. But to count as hyperbolic it has to be larger in size than ε₂ in both, and no such range is 0.05 eV wide. Within that stretch it comes nearest at 6.44 eV, where ε is 1.1 + 6.9i along a, −0.85 + 5.5i along b and 0.00 + 4.5i along c.", "The remaining notes are on the crystal's structure and ground state.", "The crystal lies 33 meV per atom above another structure of this formula, one from OQMD in space group I4/mmm."]}, "run_times": {"this_property": ["r²SCAN single point with independent-particle optics (10 atoms, 500 k-points, 121 bands, k·p interpolation between the k-points): 2.8 min on 4 vCPUs (Intel Xeon)."]}}